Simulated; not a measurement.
{"formula": "Y3Ga3Al", "space_group": "C2/m", "property": "electric field gradients and quadrupole couplings", "method": {"name": "r²SCAN", "program": "dft", "known_error": "In our tests on 74 crystals, none a known magnet or with a U, 83 quadrupole couplings lay typically 10% from the measured ones, but small ones can be far off, and in four salts with nearly degenerate d orbitals Fe's Mössbauer splittings were mostly 1.6 to 3 times too large."}, "notes": ["The gradients are for atoms at rest. Vzz is the tensor's principal value of largest size. A coupling is the size of eQVzz/h, for the isotope's tabulated quadrupole moment Q (Stone, IAEA, INDC(NDS)-0833, 2021). A site's number counts its element's sites in the structure's order.", "The gradients are those of the magnetic state, whose order, uneven filling of the orbitals or slight distortion can give a site a gradient or an asymmetry that the structure's symmetry forbids. Where it makes a site's atoms differ, the largest is given. An NQR line leaves out the hyperfine field of that order, which would split it.", "The remaining notes are on the crystal's structure and ground state.", "r²SCAN can give a metal moments that are too large, or that the real one lacks, and can choose the wrong order."], "caution": "Some of these results are doubtful; see the notes after them.", "structure": {"cell": {"a": 10.888, "b": 4.324, "c": 14.156, "beta": 110.13}, "sites": [["Y", "4i", 0.0211, 0, 0.376], ["Y", "4i", 0.1046, 0, 0.9227], ["Y", "4i", 0.2406, 0, 0.224], ["Ga", "4i", 0.3717, 0, 0.4561], ["Ga", "4i", 0.3914, 0, 0.9254], ["Ga", "4i", 0.4678, 0, 0.7707], ["Al", "4i", 0.2617, 0, 0.6045]], "relaxed_in": "r²SCAN", "starting_structure": "a calculated one from the Alexandria database"}, "values": {"sites": {"Y1": {"Vzz_1e21_V_per_m2": 4.07, "asymmetry": 0.77}, "Y2": {"Vzz_1e21_V_per_m2": 1.75, "asymmetry": 0.22}, "Y3": {"Vzz_1e21_V_per_m2": -2.83, "asymmetry": 0.73}, "Ga1": {"Vzz_1e21_V_per_m2": 5.27, "asymmetry": 0.23, "isotope": "69Ga", "quadrupole_coupling_size_MHz": 21.8, "highest_NQR_line_MHz": 11.0}, "Ga2": {"Vzz_1e21_V_per_m2": 3.5, "asymmetry": 0.91, "isotope": "69Ga", "quadrupole_coupling_size_MHz": 14.5, "highest_NQR_line_MHz": 8.16}, "Ga3": {"Vzz_1e21_V_per_m2": -4.48, "asymmetry": 0.95, "isotope": "69Ga", "quadrupole_coupling_size_MHz": 18.5, "highest_NQR_line_MHz": 10.5}, "Al": {"Vzz_1e21_V_per_m2": -1.05, "asymmetry": 0.99, "isotope": "27Al", "quadrupole_coupling_size_MHz": 3.73, "highest_NQR_line_MHz": 0.99}}}, "ground_state": {"method": "r²SCAN", "program": "dft", "energy_above_hull_meV_per_atom": 7, "magnetic_order": "ferromagnetic", "kind_of_order_is_decided_in_this_method": false}, "notes_on_the_results": {"notes": ["By Löwdin's projections, Al's p orbital along the axis of Vzz holds 0.77 electrons, and the two across it 0.71 each on average. These counts move charge from anions to cations, so they compare only between sites with like neighbours, and to about 0.03 electron. In our tests an imbalance of under 0.2 electron followed the gradient poorly.", "At Y1, Y2, Y3, Ga1, Ga2 and Ga3, a coarser mesh of k-points may change the gradient by up to a quarter, or by 0.04 × 10²¹ V/m² where it is small.", "Where the asymmetry is near 1, Vzz's sign and axis say little.", "The remaining notes are on the crystal's structure and ground state.", "The magnetic order is undecided, since the lowest states are too close to rank with confidence."]}, "run_times": {"this_property": ["r²SCAN single point with electric field gradients, 2 runs (14 atoms, spin-polarised): 66 s (288 k-points) and 1.7 min (735 k-points) on 16 vCPUs (AMD EPYC).", "r²SCAN single point (14 atoms, 384 k-points, spin-polarised): 1.8 min on 16 vCPUs (AMD EPYC).", "Together these used 74 vCPU-minutes."]}}